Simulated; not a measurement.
{"formula": "Sr2Au15Sb2", "space_group": "R-3m", "property": "plasma frequency and Fermi velocity", "method": {"name": "r²SCAN", "program": "The DFT code and BoltzTraP2 26.3.1", "known_error": "In our tests on 28 metals, its plasma frequencies missed the measured ones by 13% in the median and were mostly too high, most of all in the magnets Fe and FeSn, at 1.7 and 2.6 times the measured."}, "notes": ["BoltzTraP2 interpolated the bands from 3560 irreducible k-points. The sums over the Fermi surface are at 300 K, without spin–orbit coupling. The plasma frequency is Drude's, unscreened. All electrons are taken to have one mean free path λ, which isn't calculated. Correlations that make electrons heavier are left out."], "values": {"plasma_frequency_eV": 3.92, "rms_fermi_velocity_1e5_m_per_s": 6.36, "resistivity_times_mean_free_path_1e-16_ohm_m2": 21.8, "lowest_plasma_frequency_eV": 3.28, "highest_plasma_frequency_eV": 4.96, "resistivity_times_mean_free_path_along_best_axis_1e-16_ohm_m2": 14.7, "resistivity_times_mean_free_path_along_worst_axis_1e-16_ohm_m2": 28.8}, "structure": {"cell": {"a": 9.901, "c": 13.902}, "sites": [["Sr", "6c", 0, 0, 0.3513], ["Au", "9d", 0.5, 0, 0.5], ["Au", "18f", 0.3343, 0, 0], ["Au", "18h", 0.1628, 0.8372, 0.4996], ["Sb", "6c", 0, 0, 0.1032]], "relaxed_in": "r²SCAN", "starting_structure": "a calculated one from the Alexandria database"}, "ground_state": {"method": "r²SCAN", "program": "dft", "energy_above_hull_meV_per_atom": 39, "magnetic_order": "none"}, "notes_on_the_results": {"notes": ["The plasma frequency is 3.28 eV in the ab plane and 4.96 along c, with a root mean square of 3.92. On their own k-mesh, these sums have 0.30 states per eV and atom at the Fermi level.", "The resistivity times λ is 28.8 × 10⁻¹⁶ Ω m² in the ab plane and 14.7 along c, with a harmonic mean of 21.8."]}, "run_times": {"this_property": ["r²SCAN single point with band energies, 16 runs (19 atoms, 112 k-points): from 21 s (bands at 31 k-points) to 4.7 min (bands at 624 k-points) on 16 vCPUs, summing to 33 min.", "BoltzTraP2, band interpolation and Boltzmann transport, 5 runs (19 atoms, 6 bands): from 4 s (31 irreducible k-points) to 12 s (1,248 irreducible k-points) on 4 vCPUs (AMD EPYC), summing to 29 s.", "BoltzTraP2, band interpolation and Boltzmann transport (19 atoms, 6 bands, 3,560 irreducible k-points): 51 s on 32 vCPUs (Intel Xeon).", "Together these used 9.4 vCPU-hours."]}}